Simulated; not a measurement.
{"formula": "Rh2O3", "space_group": "R-3c", "property": "the band gap in LAK, TASK, mTASK or HLE17, semilocal stand-ins for a hybrid", "method": {"name": "a meta-GGA made for gaps, starting from the crystal as relaxed in r²SCAN", "program": "VASP 6.6.1", "settings": {"functional": "mTASK"}, "run_in": "mTASK", "in_general": "Each meta-GGA is self-consistent on the ground state's structure and magnetic order, without spin–orbit coupling. In our tests against measured gaps, mean errors for s–p semiconductors and wide-gap insulators were: TASK +0.1 and −0.5 eV, mTASK +0.4 and +0.5, LAK −0.2 and −2.4, HLE17 −0.3 and −1.7, and r²SCAN −0.6 and −2.5. All were low for oxides with empty d shells, and TASK averaged −0.7 in oxides and fluorides. VASP gives the levels, and our own scripts find the band edges. Any check in GPAW calls Libxc through a wrapper of our own for LAK and HLE17, and makes some of its PAW files afresh."}, "values": {"band_gap_in_mTASK_in_eV": 1.15, "excess_of_the_least_direct_gap_over_the_band_gap_in_mTASK_in_eV": 0.22}, "structure": {"cell": {"a": 5.139, "c": 13.879}, "sites": [["Rh", "12c", 0, 0, 0.151], ["O", "18e", 0.2998, 0, 0.25]], "relaxed_in": "r²SCAN", "starting_structure": "a calculated one from the Materials Project"}, "notes_on_the_results": {"notes": ["Band gap in mTASK, by VASP, on the structure that r²SCAN gave: 1.15 eV, indirect, from Γ to the zone-boundary point k = (0, 0.5, 1). The least direct gap is 1.37 eV, at a point near k = (0, 0.21, 0.24). Here k is in the reciprocal axes of the conventional cell.", "Band gap in r²SCAN itself, by our DFT code in the ground state: 0.98 eV, indirect, from Γ to the zone-boundary point k = (0, 0.5, 1)."]}, "run_times": {"this_calculation": ["VASP, mTASK ground state and band-edge search (10 atoms, 6×6×6 k-mesh): 2.0 min on 16 vCPUs (Intel Xeon)."]}}